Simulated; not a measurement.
{"formula": "Sr3Ga3SbSi2O14", "space_group": "P321", "property": "point defect", "of": {"defect": "P on Si's site"}, "method": {"name": "r²SCAN supercell at one k-point, searched from several starting structures in PBEsol, corrected for its size, and set against HSE06's band edges", "program": "VASP 6.6.1, with our DFT code for the band edges and the permittivity, and pydefect 0.10.1 for the correction"}, "notes": ["Charges from +1 to −1 were calculated, in a supercell of 69 atoms whose images lie 9.7 Å apart. There, at one mean-value k-point, away from Γ, VASP relaxed eleven defect structures with PBEsol, and then, with r²SCAN, the best at each charge that the defect held. A relaxation stops, often at its first step in the second functional, once it is predicted to gain under 4 meV more in the first or 8 meV in the second, and that gain is counted. One that runs out of steps may have up to 50 meV left. The size correction (after Kumagai and Oba) uses a static permittivity of 10.7 to 16.2 by axis.", "The remaining notes are on the crystal's structure and ground state.", "The gap in r²SCAN is typically 20 to 30% too narrow, by our tests."], "caution": "Some of these results are doubtful; see the notes after them.", "values": {"host_band_gap_eV": 5.51, "stable_charges": [1], "further_charges_may_be_stable": true, "transition_levels": [], "formation_energy_with_fermi_level_at_valence_band_top_eV": {"+1": -3.16}, "formation_energy_with_fermi_level_in_mid_gap_eV": -0.4, "growth_for_these_energies": {"favours_the_defect": "most", "chemical_potentials_from_elements_at_0_K_eV": {"P": -3.42, "Si": -4.42}, "in_equilibrium_with": ["solid Ga₂O₃ from the Materials Project", "solid Ga₄Sb₂O₉ (structure by analogy)", "solid Sr₃(PO₄)₂ from the Materials Project"]}}, "structure": {"cell": {"a": 8.286, "c": 5.091}, "sites": [["Sr", "3e", 0.4324, 0, 0], ["Ga", "3f", 0.7493, 0, 0.5], ["Sb", "1a", 0, 0, 0], ["Si", "2d", "1/3", "2/3", 0.4674], ["O", "2d", "1/3", "2/3", 0.7812], ["O", "6g", 0.094, 0.2223, 0.7711], ["O", "6g", 0.1681, 0.6952, 0.3348]], "relaxed_in": "r²SCAN", "starting_structure": "a calculated one from the Materials Cloud three-dimensional crystals database, as copied in the data set Massive Atomic Diversity"}, "ground_state": {"method": "r²SCAN", "program": "our DFT code", "energy_above_hull_meV_per_atom": 0, "magnetic_order": "none"}, "notes_on_the_results": {"notes": ["Aligned by the mean electrostatic potential, HSE06's valence-band top lies 0.83 eV below r²SCAN's, and its conduction-band bottom 0.33 eV above r²SCAN's, whose gap is 4.35 eV with the supercell's settings. These values leave out spin–orbit coupling, which hardly changes the ground state's gap. Unless it is said below, a deep level stays put while those edges move, so its depth changes by that edge's shift.", "At a charge of +1, it has 4 O at 1.51 to 1.56 Å, where Si had 4 O at 1.60 to 1.65 Å. At a charge of −1, it has 4 O at 1.52 to 1.56 Å, where Si had 4 O at 1.60 to 1.65 Å, and 2 O atoms have moved 0.8 to 0.9 Å off their sites.", "The following capture's numbers are only for information, and aren't settled, since the energy of one of its two charges isn't. At a charge of 0 the defect can capture a hole from the valence-band top, which frees 4.80 eV. The atoms then move, by 2.6 amu^½ Å in mass-weighted distance, and give 1.47 eV to phonons, so the emission peaks at 3.33 eV. Of that relaxation, 0.41 eV is the correction for the cell's size, mostly for the ions' polarisation beyond it. The motion and its forces are only those within the cell. By the forces that set off that motion, the phonons' mean energy is 66 meV, and so the Huang–Rhys factor is 22. That makes the band 0.73 eV wide at half its height in the cold, and 0.79 eV at 300 K. The two states' parabolas cross 1.9 eV up, which is the classical barrier to capture without light. Any error in HSE06's gap passes into these energies. This capture is at the level (+1/0), 4.80 eV above the valence-band top and 0.71 eV below the conduction-band bottom. That isn't among the levels above, since the state at a charge of 0 misses being stable by 0.01 eV where it comes nearest. In that state the electron traps itself. 32% of its orbital is on one Sb, with 56% in all on six O nearby. The Sb's 6 bonds to O, of 1.98 Å, lengthen by between 0.08 and 0.19 Å.", "At a charge of −1, but for the move of the conduction-band bottom to HSE06's, electrons are bound hardly more deeply than in the perfect crystal, if at all, and may lie on the host. So that charge isn't counted. Whether a charge more negative than +1 is stable isn't known, since that turns on an energy that this method can't give.", "These numbers aren't settled, and are only for information. With the Fermi level at the valence-band top, the formation energy came out at 1.64 eV at a charge of 0 and 6.42 eV at −1. Counted from the valence-band top, the runs put the level (+1/−1) at 4.79 eV.", "O₂ is taken as no richer than at 1000 K and 1 bar, and all else is at 0 K. With the Fermi level less than 3.16 eV above the valence-band top its energy is below zero, so it would form until it had pushed the Fermi level back.", "Only the nearest neighbours are listed, so longer bonds may be left out. HSE06 often makes so wide a gap too narrow, by a few tenths of an eV or, in the widest, by over 2 eV, so levels may lie further from one edge or both than is given, and one just inside the true gap may be missed. The edges' error also passes into the formation energies of charged states, and of those with a shallow or localised carrier."], "on_the_method": {"known_error": "Twenty donors' levels were 0.15 eV from measured ones on average, but the seven deeper than 0.1 eV were 0.4 off and the worst 1.4; formation energies were 0.5 eV off for Schottky and Frenkel pairs, nearly all in halides, and a like calculation of neutral oxygen vacancies was 0.8 eV off."}}, "run_times": {"this_property": ["Our DFT code, r²SCAN single point (23 atoms, 36 k-points): 17 s on 4 vCPUs (AMD EPYC).", "Our DFT code, HSE06 single point with band energies (23 atoms, 36 k-points, bands at 2 k-points): 90 s on 16 vCPUs (AMD EPYC).", "Our DFT code, r²SCAN single point with band energies (23 atoms, 72 k-points, bands at 4 k-points): 17 s on 4 vCPUs (AMD EPYC).", "Our DFT code, r²SCAN DFPT Γ-point phonons, permittivity and Born charges with their ground state (23 atoms, 36 k-points, further k-points of its own for the field's response): 61 s on 16 vCPUs (AMD EPYC).", "pydefect, finite-size charge corrections, 13 runs: 2 to 3 s each on 4 vCPUs (Intel Xeon), summing to 27 s.", "Its runs, timed or not, include those on the perfect crystal, and any on an element, but not those behind its hull of competing phases."]}}